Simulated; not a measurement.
{"formula": "KF", "space_group": "Fm-3m", "property": "the optical frequencies, with the atoms that move in each", "method": {"name": "lattice dynamics at Γ, starting from the crystal as relaxed in HSE06+D3", "program": "our DFT code", "run_in": "HSE06+D3", "as_run": ["Our DFT code calculated the vibrations at Γ by perturbation theory in HSE06+D3, for the relaxed crystal."], "in_general": "The harmonic frequencies at the zone centre of the primitive cell are calculated in the ground state's own method and magnetic order, for a metal or an insulator. They leave out the longitudinal shift, anharmonicity and the rest of the zone, so they can't show that a crystal is stable. Against 15 or more crystals' measurements, r²SCAN's and HSE06's highest frequency was typically 2 or 3% off, more if soft. Our DFT code gives the force constants, or VASP the forces on displaced atoms, from which our own scripts take them. The scripts impose the crystal's symmetry and the acoustic sum rule, and find the modes."}, "notes": ["Our DFT code calculated the vibrations at Γ by perturbation theory in HSE06+D3, for the relaxed crystal."], "values": {"lowest_optical_vibration_at_Γ_in_cm⁻¹": 202, "highest_vibration_at_Γ_without_the_longitudinal_shift_in_cm⁻¹": 202}, "structure": {"cell": {"a": 5.267}, "sites": [["K", "4a", 0, 0, 0], ["F", "4b", 0.5, 0.5, 0.5]], "relaxed_in": "HSE06+D3", "starting_structure": "a measured one from the Crystallography Open Database"}, "notes_on_the_results": {"notes": ["Optical vibrations at Γ in cm⁻¹: 202 (×3). Its kinetic energy is 67% F and 33% K. In a polar crystal these are the transverse frequencies.", "Each element's frequency in cm⁻¹, if one of its atoms moved in every primitive cell, all in step, with the other atoms held, as a root mean square over sites and directions: K 116 and F 166. That leaves out the forces between an atom and its own copies, the nearest 3.7 Å away, so an atom that moved alone could be far faster. The root mean square of all the frequencies at Γ, with the three acoustic ones as zero, is 143 cm⁻¹."]}, "run_times": {"this_calculation": ["Our DFT code, HSE06+D3 DFPT Γ-point phonons with their ground state (2 atoms, 6×6×6 k-mesh): 27 s on 16 vCPUs (Intel Xeon)."]}}